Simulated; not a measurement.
{"formula": "Ca3SiO5", "space_group": "R3m", "property": "large polarons", "method": {"name": "r²SCAN, by Fröhlich's model and Feynman's solution of it, from the band masses, the Born charges and the vibrations at Γ", "program": "dft", "known_error": "In our tests on six simple semiconductors and halides, the electrons' coupling lay within 20% of the value that follows from measurements in five (listed by Devreese, arXiv:cond-mat/0004497) and was half of it in CuCl (whose measured phonon we took from memory), and holes, edges of d or f bands and compounds of Pb, Bi or Po weren't tested."}, "notes": ["Masses are in electron masses, at the polar phonons' energy from each band edge, and α is the Fröhlich coupling. The model leaves out short-range forces, which can trap a carrier whatever its α.", "The remaining notes are on the crystal's structure and ground state.", "A crystal with this formula and space group has been made, but this one began from another, predicted structure, and needn't have the same arrangement of atoms.", "The gap in r²SCAN is typically 20 to 30% too narrow, by our tests."], "caution": "Some of these results are doubtful; see the notes after them.", "values": {"electron_frohlich_coupling": null, "electron_polaron_binding_meV": null, "electron_polaron_mass_m_e": null, "hole_frohlich_coupling": null, "hole_polaron_binding_meV": null, "hole_polaron_mass_m_e": null, "mean_longitudinal_polar_phonon_meV": null}, "structure": {"cell": {"a": 7.098, "c": 25.669}, "sites": [["Ca", "9b", 0.1509, 0.8491, 0], ["Ca", "9b", 0.1728, 0.8272, 0.7697], ["Ca", "9b", 0.1739, 0.8261, 0.5475], ["Si", "3a", 0, 0, 0.2243], ["Si", "3a", 0, 0, 0.44], ["Si", "3a", 0, 0, 0.6598], ["O", "3a", 0, 0, 0.0568], ["O", "3a", 0, 0, 0.2891], ["O", "3a", 0, 0, 0.5028], ["O", "3a", 0, 0, 0.5968], ["O", "3a", 0, 0, 0.8099], ["O", "3a", 0, 0, 0.938], ["O", "9b", 0.1249, 0.8751, 0.6805], ["O", "9b", 0.2081, 0.7919, 0.0865], ["O", "9b", 0.2084, 0.7916, 0.8685]], "relaxed_in": "r²SCAN", "starting_structure": "a calculated one from the Materials Project"}, "ground_state": {"method": "r²SCAN", "program": "dft", "energy_above_hull_meV_per_atom": 64, "magnetic_order": "none"}, "notes_on_the_results": {"notes": ["A vibration at Γ is imaginary, at 58i cm⁻¹, so the crystal would distort. That vibration's kinetic energy is 62% O and 37% Ca.", "ε∞ is 3.03. What follows is for the undistorted crystal, and leaves out any vibration that stays imaginary with the long wave's own field. By the others, 1/ε∞ − 1/ε₀, as a mean over directions, is 0.240. The longitudinal polar modes that screen most lie between 32 and 125 meV. One mean stands for them only roughly. Of all this, only ε∞ counts as a value.", "Electrons, at Γ: the conductivity mass is 0.52, and α uses ⟨√m⟩² = 0.52. Summed over the polar modes, α is 2.66, and with a mean phonon of 61 meV the length √(ħ/2mω) is 11.0 Å. The polaron is bound by 168 meV, and its mass is 0.89. None of these numbers for the electrons counts as a value, since the crystal would distort.", "Holes, at Γ: the conductivity mass is 6.1, and α uses ⟨√m⟩² = 6.0, over 2 bands. Summed over the polar modes, α is 9.12, and with a mean phonon of 61 meV the length √(ħ/2mω) is 3.2 Å. The polaron is bound by 711 meV, and its mass is 1200. With the band's anisotropy, the coupling is taken to add to the polaron's mass as α = 11.16 would in a round band. The bands' mixing, which is left out, would make the polaron heavier. By direction and band, the masses run from about 1.2 to 21 or more, so one mass stands for them only roughly. The polaron's binding and mass are unsure, since so strongly coupled a carrier may well trap itself and hop, which a large polaron's model doesn't describe. None of these numbers for the holes counts as a value, since the crystal would distort.", "The remaining notes are on the crystal's structure and ground state.", "Another structure of this formula, one from the Materials Project in space group P-1, lies 49 meV per atom below the crystal."]}, "run_times": {"this_property": ["r²SCAN DFPT Γ-point phonons, permittivity and Born charges with their ground state (27 atoms, 25 k-points, further k-points of its own for the field's response): 39 s on 16 vCPUs (AMD EPYC).", "r²SCAN single point with band energies (27 atoms, 25 k-points, bands at 56 k-points): 18 s on 16 vCPUs (AMD EPYC).", "Together these used 15 vCPU-minutes."]}}